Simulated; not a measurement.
{"formula": "RbTiSnCl6", "space_group": "C2", "property": "effective masses", "method": {"name": "r²SCAN+U+rVV10 without spin–orbit coupling or phonons, as the bare bands' conductivity masses, averaged over each edge's carriers at 300 K", "program": "The DFT code and BoltzTraP2 26.3.1"}, "notes": ["A carrier's mass is the harmonic mean over directions.", "The distance to the next band is the least at one k-point, among the states within 0.1 eV of the edge.", "A density-of-states mass is that of one band with both spins which would hold as many carriers.", "The moments are held in their order, which a real crystal may have lost at 300 K. Another order, even of nearly the same energy, can halve or double a heavy mass.", "Values are capped at 50 mₑ. A heavier mass is only rough, and the interpolation's noise can make it far too light.", "These masses can depend strongly on the U, and with the same U two codes differed by a quarter in one of our tests. Real carriers in such a crystal may hop as small polarons, which are left out.", "Coordinates of k are in the reciprocal axes of the conventional cell.", "The remaining notes are on the crystal's structure and ground state.", "In our tests on five chlorides and bromides, the gap in r²SCAN with a U was up to 1.5 eV too narrow.", "r²SCAN+U+rVV10 can choose the wrong magnetic order, or give one to a crystal that really has none.", "A U can give moments to a compound with one d electron that really has none, as it does the metal SrVO₃, and VO₂, whose ions really pair.", "With a U, an order of the d orbitals can distort a crystal far more than it really does."], "caution": "Some of these results are doubtful; see the notes after them.", "values": {"electron_mass_mₑ": 16, "electron_masses_by_direction_mₑ": {"at 5° from a": 7.3, "at 5° from the normal to the ab plane": 22, "along b": "over 50"}, "electron_density_of_states_mass_mₑ": 9.1, "effective_density_of_conduction_states_at_300_K_per_cm3": 6.9e+20, "conduction_bottom_at": "near k = (0.5, 0, −0.09)", "distance_to_the_next_conduction_band_of_its_spin_eV": 0.01, "distance_to_the_conduction_bottom_of_the_other_spin_eV": 0.65, "hole_mass_mₑ": 7.6, "hole_masses_by_direction_mₑ": {"along b": 3.6, "normal to the bc plane": 9.4, "along c": "over 50"}, "hole_density_of_states_mass_mₑ": 6.0, "effective_density_of_valence_states_at_300_K_per_cm3": 3.7e+20, "valence_top_at": "zone-boundary point k = (0, 1, 0)", "distance_to_the_next_valence_band_of_its_spin_eV": 0.59, "distance_to_the_valence_top_of_the_other_spin_eV": 0.59}, "structure": {"cell": {"a": 7.476, "b": 11.04, "c": 6.639, "beta": 92.71}, "sites": [["Rb", "2a", 0, 0, 0], ["Ti", "2b", 0, 0.3364, 0.5], ["Sn", "2b", 0, 0.6895, 0.5], ["Cl", "4c", 0.1457, 0.5022, 0.7008], ["Cl", "4c", 0.1793, 0.1888, 0.703], ["Cl", "4c", 0.2228, 0.3307, 0.2539]], "relaxed_in": "r²SCAN+U+rVV10 (U = 1.4 eV on Ti)", "starting_structure": "a calculated one from the Alexandria database"}, "ground_state": {"method": "r²SCAN+U+rVV10", "program": "dft", "energy_above_hull_meV_per_atom": 49, "magnetic_order": "ferromagnetic", "kind_of_order_is_decided_in_this_method": false}, "notes_on_the_results": {"notes": ["Electrons, whose edge lies at a point near k = (0.5, 0, −0.09): 7.26 mₑ at 5° from a, 21.7 at 5° from the normal to the ab plane and 170 along b, with a harmonic mean of 15.8. Their density-of-states mass, that of one band with both spins which would hold as many carriers as all their valleys do, is 9.12 mₑ. At the edge's own wavevector, the next band of its spin lies 0.19 eV higher. Among the states within 0.1 eV of the edge, that vertical distance falls to about 0.01 eV. The other spin's edge lies about 0.65 eV higher.", "Holes, whose edge lies at the zone-boundary point k = (0, 1, 0): 3.59 mₑ along b, 9.41 normal to the bc plane and 110 along c, with a harmonic mean of 7.62. Their density-of-states mass, that of one band with both spins which would hold as many carriers as all their valleys do, is 5.98 mₑ. At the edge's own wavevector, the next band of its spin lies 1.08 eV lower. Among the states within 0.1 eV of the edge, that vertical distance falls to about 0.59 eV. The other spin's edge lies about 0.59 eV lower.", "The remaining notes are on the crystal's structure and ground state.", "The crystal's relaxation moved far from the starting structure.", "The crystal's relaxation began in space group P312 with 9 atoms in the primitive cell, and didn't keep that symmetry.", "The magnetic order is undecided, since the lowest states are too close to rank with confidence."], "on_the_method": {"known_error": "We have no test on magnets or on bands as narrow as its electrons' and holes', whose masses depend strongly on the functional and the U, and whose real carriers often hop as small polarons."}}, "run_times": {"this_property": ["r²SCAN+U+rVV10 single point with band energies, 5 runs (9 atoms, 192 k-points, spin-polarised): from 8 s (bands at 1 k-point) to 52 s (bands at 294 k-points) on 16 vCPUs, summing to 2.7 min.", "BoltzTraP2, band interpolation and Boltzmann transport (9 atoms, 3 bands, 317 irreducible k-points): 3 s on 4 vCPUs (Intel Xeon).", "Together these used 44 vCPU-minutes."]}}